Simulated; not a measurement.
{"formula": "Na2Pd3O7", "space_group": "P-1", "property": "electric field gradients and quadrupole couplings", "method": {"name": "r²SCAN", "program": "dft", "known_error": "In our tests on 74 crystals, 83 quadrupole couplings of various elements lay typically 10% from the measured ones, and within 25% four times in five, though small ones can be far off."}, "notes": ["The gradients are for atoms at rest. Vzz is the tensor's principal value of largest size. A coupling is the size of eQVzz/h, for the isotope's tabulated quadrupole moment Q (Stone, IAEA, INDC(NDS)-0833, 2021). A site's number counts its element's sites in the structure's order.", "The remaining notes are on the crystal's structure and ground state.", "In our tests on compounds of Rh, Ir, Pd, Pt or Au with oxygen or a halogen, the gap in r²SCAN was typically 30 to 50% narrower than HSE06's, which may itself be too wide."], "caution": "Some of these results are doubtful; see the notes after them.", "values": {"sites": {"Na1": {"Vzz_1e21_V_per_m2": -1.05, "asymmetry": 0.77, "Vzz_axis": "at 43° to its shortest bond (to O)", "isotope": "23Na", "quadrupole_coupling_size_MHz": 2.64, "highest_NQR_line_MHz": 1.45}, "Na2": {"Vzz_1e21_V_per_m2": -0.92, "asymmetry": 0.56, "Vzz_axis": "towards a neighbouring O", "isotope": "23Na", "quadrupole_coupling_size_MHz": 2.31, "highest_NQR_line_MHz": 1.22}, "Pd1": {"Vzz_1e21_V_per_m2": null}, "Pd2": {"Vzz_1e21_V_per_m2": null}, "Pd3": {"Vzz_1e21_V_per_m2": null}, "O1": {"Vzz_1e21_V_per_m2": -17.4, "asymmetry": 0.37, "isotope": "17O", "quadrupole_coupling_size_MHz": 10.7, "highest_NQR_line_MHz": 3.14}, "O2": {"Vzz_1e21_V_per_m2": -17.5, "asymmetry": 0.37, "isotope": "17O", "quadrupole_coupling_size_MHz": 10.8, "highest_NQR_line_MHz": 3.16}, "O3": {"Vzz_1e21_V_per_m2": -5.6, "asymmetry": 0.24, "isotope": "17O", "quadrupole_coupling_size_MHz": 3.46, "highest_NQR_line_MHz": 1.03}, "O4": {"Vzz_1e21_V_per_m2": -3.73, "asymmetry": 0.38, "isotope": "17O", "quadrupole_coupling_size_MHz": 2.31, "highest_NQR_line_MHz": 0.676}, "O5": {"Vzz_1e21_V_per_m2": -18.7, "asymmetry": 0.36, "isotope": "17O", "quadrupole_coupling_size_MHz": 11.6, "highest_NQR_line_MHz": 3.38}, "O6": {"Vzz_1e21_V_per_m2": -5.42, "asymmetry": 0.3, "isotope": "17O", "quadrupole_coupling_size_MHz": 3.36, "highest_NQR_line_MHz": 0.99}, "O7": {"Vzz_1e21_V_per_m2": -5.81, "asymmetry": 0.33, "isotope": "17O", "quadrupole_coupling_size_MHz": 3.59, "highest_NQR_line_MHz": 1.06}}}, "structure": {"cell": {"a": 6.939, "b": 6.736, "c": 8.001, "alpha": 102.6, "beta": 111.61, "gamma": 107.96}, "sites": [["Na", "2i", 0.1607, 0.1643, 0.4401], ["Na", "2i", 0.2154, 0.3174, 0.028], ["Pd", "2i", 0.1435, 0.6411, 0.4243], ["Pd", "2i", 0.2822, 0.7851, 0.8565], ["Pd", "2i", 0.4276, 0.9268, 0.2829], ["O", "2i", 0.0491, 0.3476, 0.2253], ["O", "2i", 0.1115, 0.8073, 0.2482], ["O", "2i", 0.1872, 0.503, 0.6345], ["O", "2i", 0.2321, 0.9241, 0.6468], ["O", "2i", 0.368, 0.674, 0.0667], ["O", "2i", 0.3782, 0.0641, 0.0796], ["O", "2i", 0.4744, 0.7891, 0.4852]], "relaxed_in": "r²SCAN", "starting_structure": "a guess, made by putting other elements into another crystal's structure, and relaxing or resizing it with learned potentials"}, "ground_state": {"method": "r²SCAN", "program": "dft", "energy_above_hull_meV_per_atom": 0, "magnetic_order": "none"}, "notes_on_the_results": {"notes": ["In 10²¹ V/m², Vzz comes out as +5.95 (asymmetry 0.57) at Pd1, +6.67 (asymmetry 0.38) at Pd2 and +5.75 (asymmetry 0.25) at Pd3. That isn't given as a value, since it's what is left of large parts that cancel, on which our codes have disagreed."]}, "run_times": {"this_property": ["r²SCAN single point with electric field gradients (24 atoms, 144 k-points): 31 s on 16 vCPUs (Intel Xeon)."]}}